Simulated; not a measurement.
{"formula": "Bi2(SO4)3", "space_group": "C2/c", "property": "large polarons", "method": {"name": "r²SCAN, by Fröhlich's model and Feynman's solution of it, from the band masses, the Born charges and the vibrations at Γ", "program": "dft", "known_error": "In our tests on six simple semiconductors and halides, the electrons' coupling lay within 20% of the value that follows from measurements in five (listed by Devreese, arXiv:cond-mat/0004497) and was half of it in CuCl (whose measured phonon we took from memory), and holes, edges of d or f bands and compounds of Pb, Bi or Po weren't tested."}, "notes": ["Spin–orbit coupling is left out. Where an edge is made of the levels of Bi, other than s levels, it can change that carrier's mass severalfold, and the other values change with the mass.", "Masses are in electron masses, at the polar phonons' energy from each band edge, and α is the Fröhlich coupling. The model leaves out short-range forces, which can trap a carrier whatever its α.", "Here k is in the reciprocal vectors of the cell that is given.", "The remaining notes are on the crystal's structure and ground state.", "A crystal with this formula and space group has been made, but this one began from another, predicted structure, and needn't have the same arrangement of atoms.", "With spin–orbit coupling a gap in r²SCAN is usually too narrow, so it needn't be nearer the real one than the gap without."], "caution": "Some of these results are doubtful; see the notes after them.", "structure": {"cell": {"a": 15.948, "b": 9.319, "c": 9.717, "beta": 125.91}, "sites": [["Bi", "8f", 0.1099, 0.2507, 0.068], ["S", "4e", 0, 0.0256, 0.25], ["S", "8f", 0.1327, 0.398, 0.7518], ["O", "8f", 0.0538, 0.1154, 0.2004], ["O", "8f", 0.0591, 0.2809, 0.6425], ["O", "8f", 0.0796, 0.0635, 0.8957], ["O", "8f", 0.0833, 0.4614, 0.1845], ["O", "8f", 0.16, 0.3805, 0.9258], ["O", "8f", 0.2261, 0.3844, 0.7567]], "relaxed_in": "r²SCAN", "starting_structure": "a calculated one from the Alexandria database"}, "values": {"electron_frohlich_coupling": null, "electron_polaron_binding_meV": null, "electron_polaron_mass_m_e": null, "hole_frohlich_coupling": null, "hole_polaron_binding_meV": null, "hole_polaron_mass_m_e": null, "mean_longitudinal_polar_phonon_meV": null}, "ground_state": {"method": "r²SCAN", "program": "dft", "energy_above_hull_meV_per_atom": 32, "magnetic_order": "none"}, "notes_on_the_results": {"notes": ["A vibration at Γ is imaginary, at 61i cm⁻¹, so the crystal would distort. That vibration's kinetic energy is 96% O.", "ε∞ is 2.80. What follows is for the undistorted crystal, and leaves out any vibration that stays imaginary with the long wave's own field. By the others, 1/ε∞ − 1/ε₀, as a mean over directions, is 0.266. The longitudinal polar modes that screen most lie between 24 and 151 meV. One mean stands for them only roughly. Of all this, only ε∞ counts as a value.", "Electrons, at the zone-boundary point k = (1, 0, 0): the conductivity mass is 1.6, and α uses ⟨√m⟩² = 1.8. Summed over the polar modes, α is 6.50, and with a mean phonon of 48 meV the length √(ħ/2mω) is 6.6 Å. The polaron is bound by 357 meV, and its mass is 41. With the band's anisotropy, the coupling is taken to add to the polaron's mass as α = 7.76 would in a round band. By direction and band, the masses run from about 0.98 to 6.3 or more, so one mass stands for them only roughly. The polaron's binding and mass are unsure, since so strongly coupled a carrier may well trap itself and hop, which a large polaron's model doesn't describe. None of these numbers for the electrons counts as a value, since the crystal would distort.", "Holes, at the zone-boundary point k = (1, 0, 0): the conductivity mass is 1.7, and α uses ⟨√m⟩² = 1.9. Summed over the polar modes, α is 6.68, and with a mean phonon of 48 meV the length √(ħ/2mω) is 6.4 Å. The polaron is bound by 370 meV, and its mass is 38. With the band's anisotropy, the coupling is taken to add to the polaron's mass as α = 7.54 would in a round band. By direction and band, the masses run from about 1.1 to 4.6 or more, so one mass stands for them only roughly. The polaron's binding and mass are unsure, since so strongly coupled a carrier may well trap itself and hop, which a large polaron's model doesn't describe. None of these numbers for the holes counts as a value, since the crystal would distort.", "The remaining notes are on the crystal's structure and ground state.", "The crystal lies 32 meV per atom above another structure of this formula, one from the Materials Project in space group C2/c too but with its atoms arranged differently.", "Without spin–orbit coupling, a wide gap in r²SCAN of an oxide of Bi is typically within about 10% of the measured edge of absorption."]}, "run_times": {"this_property": ["r²SCAN DFPT Γ-point phonons, permittivity and Born charges with their ground state (34 atoms, 16 k-points, further k-points of its own for the field's response): 1.7 min on 16 vCPUs (AMD EPYC).", "r²SCAN single point with band energies (34 atoms, 16 k-points, bands at 105 k-points): 59 s on 16 vCPUs (Intel Xeon).", "Together these used 43 vCPU-minutes."]}}